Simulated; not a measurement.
{"formula": "Fe2TcBr8", "space_group": "C2/m", "property": "altermagnetism and spin splitting", "method": {"name": "r²SCAN+U+rVV10 (U = 2.5 eV on Fe)", "program": "dft", "known_error": "Its classing of a given order agreed with a second analysis for all 137 antiferromagnets in our tests, so it is as sure as the calculated order and structure."}, "notes": ["In the calculated order, spins are parallel out to 3.46 Å, and opposed in all of the Fe–Tc pairs at 4.35 Å and in none of the Fe–Fe pairs at 4.51 Å. The real crystal's pattern can be another.", "The remaining notes are on the crystal's structure and ground state.", "r²SCAN+U+rVV10 can choose the wrong magnetic order, or give one to a crystal that really has none."], "caution": "The crystal's structure or ground state is in some doubt; see the notes after the results.", "structure": {"cell": {"a": 13.624, "b": 7.518, "c": 6.32, "beta": 89.4}, "sites": [["Fe", "4i", 0.1663, 0, 0.5832], ["Tc", "2a", 0, 0, 0], ["Br", "4i", 0.1628, 0, 0.1904], ["Br", "4i", 0.3312, 0, 0.6802], ["Br", "8j", 0.0665, 0.2405, 0.7587]], "relaxed_in": "r²SCAN+U+rVV10 (U = 2.5 eV on Fe)", "starting_structure": "a calculated one from the Alexandria database"}, "values": {"is_altermagnet": false, "largest_spin_moment_within_a_sphere_μB": 3.51}, "ground_state": {"method": "r²SCAN+U+rVV10", "program": "dft", "energy_above_hull_meV_per_atom": 92, "magnetic_order": "antiferromagnetic"}, "notes_on_the_results": {"notes": ["It isn't an altermagnet, since a translation takes one spin's atoms to the other's, which makes the two spins' bands the same at every k-point. None of the orders that were searched is one.", "The remaining notes are on the crystal's structure and ground state.", "The crystal's relaxation moved far from the starting structure.", "The crystal has moments on Tc, which has no U, and in our tests on such compounds the gap in r²SCAN+U+rVV10 was typically a third of HSE06's."]}}